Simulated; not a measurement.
{"formula": "BaGa2SiSe6", "space_group": "P1", "property": "Raman spectrum", "method": {"name": "harmonic modes at Γ, from force constants by displacements in r²SCAN+rVV10, and Born charges and Raman tensors by perturbation theory in r²SCAN, with Placzek's formula for a powder's areas at 532 nm and 300 K, off resonance", "program": "The DFT code, with our own scripts for the modes, their symmetries and their areas", "known_error": "In our tests on 40 insulators, half of 110 measured Raman lines were met within 1.4%, and nine in ten within 7%; the line of largest area was the one that is measured strongest in 8 of 10 crystals (whose spectra we took from memory), and no efficiency was set against a measured one."}, "notes": ["Strongest means of largest area. Widths aren't calculated, and a narrow line may stand taller.", "Only a few kinds of bond are examined in naming a mode's motion, so it may also stretch others.", "Stability away from Γ wasn't calculated.", "The remaining notes are on the crystal's structure and ground state.", "The gap in r²SCAN+rVV10 is typically 20 to 30% too narrow, by our tests."], "caution": "Some of these results are doubtful; see the notes after them.", "structure": {"cell": {"a": 6.411, "b": 6.518, "c": 6.644, "alpha": 98.99, "beta": 103.7, "gamma": 98.1}, "sites": [["Ba", "1a", 0, 0, 0], ["Ga", "1a", 0.5352, 0.395, 0.8318], ["Ga", "1a", 0.7988, 0.5354, 0.423], ["Si", "1a", 0.3809, 0.8255, 0.5637], ["Se", "1a", 0.1252, 0.5983, 0.2958], ["Se", "1a", 0.244, 0.131, 0.5821], ["Se", "1a", 0.4367, 0.7412, 0.8892], ["Se", "1a", 0.5724, 0.2576, 0.1487], ["Se", "1a", 0.6999, 0.8804, 0.4719], ["Se", "1a", 0.8844, 0.4487, 0.7651]], "relaxed_in": "r²SCAN+rVV10", "starting_structure": "a calculated one from the Materials Project"}, "values": {"lines_allowed_by_symmetry": 27, "strongest_line_cm-1": 190, "strongest_line_percent_of_area": 36, "strongest_line_efficiency_1e-9_per_cm_per_sr": 2200, "total_efficiency_1e-9_per_cm_per_sr": 6200, "lines": [{"frequency_cm-1": 51, "symmetry": "A", "area_percent_of_strongest": 3, "kinetic_energy_and_motion": "Ba 77%, Se 16%"}, {"frequency_cm-1": 53, "symmetry": "A", "area_percent_of_strongest": 3, "kinetic_energy_and_motion": "Ba 78%, Se 16%"}, {"frequency_cm-1": 60, "symmetry": "A", "area_percent_of_strongest": 4, "kinetic_energy_and_motion": "Ba 70%, Se 19%"}, {"frequency_cm-1": 73, "symmetry": "A", "area_percent_of_strongest": 5, "kinetic_energy_and_motion": "Se 81%"}, {"frequency_cm-1": 80, "symmetry": "A", "area_percent_of_strongest": 6, "kinetic_energy_and_motion": "Se 77%, Ga 19%"}, {"frequency_cm-1": 82, "symmetry": "A", "area_percent_of_strongest": 4, "kinetic_energy_and_motion": "Se 90%"}, {"frequency_cm-1": 88, "symmetry": "A", "area_percent_of_strongest": 9, "kinetic_energy_and_motion": "Se 92%"}, {"frequency_cm-1": 92, "symmetry": "A", "area_percent_of_strongest": 17, "kinetic_energy_and_motion": "Se 84%"}, {"frequency_cm-1": 94, "symmetry": "A", "area_percent_of_strongest": 7, "kinetic_energy_and_motion": "Se 74%, Ga 21%"}, {"frequency_cm-1": 109, "symmetry": "A", "area_percent_of_strongest": 9, "kinetic_energy_and_motion": "Se 68%, Ga 30%"}, {"frequency_cm-1": 120, "symmetry": "A", "area_percent_of_strongest": 12, "kinetic_energy_and_motion": "Se 78%, Ga 20%"}, {"frequency_cm-1": 122, "symmetry": "A", "area_percent_of_strongest": 6, "kinetic_energy_and_motion": "Se 62%, Ga 37%"}, {"frequency_cm-1": 128, "symmetry": "A", "area_percent_of_strongest": 12, "kinetic_energy_and_motion": "Se 76%, Ga 17%"}, {"frequency_cm-1": 142, "symmetry": "A", "area_percent_of_strongest": 18, "kinetic_energy_and_motion": "Se 82%"}, {"frequency_cm-1": 146, "symmetry": "A", "area_percent_of_strongest": 28, "kinetic_energy_and_motion": "Se 77%"}, {"frequency_cm-1": 190, "symmetry": "A", "area_percent_of_strongest": 100, "kinetic_energy_and_motion": "Se 96%"}, {"frequency_cm-1": 200, "symmetry": "A", "area_percent_of_strongest": 6, "kinetic_energy_and_motion": "Se 96%"}, {"frequency_cm-1": 222, "symmetry": "A", "area_percent_of_strongest": 12, "kinetic_energy_and_motion": "Se 85%, Ga 15%"}, {"frequency_cm-1": 225, "symmetry": "A", "area_percent_of_strongest": 4, "kinetic_energy_and_motion": "Se 62%, Ga 37%; stretches Ga–Se"}, {"frequency_cm-1": 236, "symmetry": "A", "area_percent_of_strongest": 4, "kinetic_energy_and_motion": "Se 55%, Ga 45%; stretches Ga–Se"}, {"frequency_cm-1": 251, "symmetry": "A", "area_percent_of_strongest": 3, "kinetic_energy_and_motion": "Se 54%, Ga 46%; stretches Ga–Se"}, {"frequency_cm-1": 253, "symmetry": "A", "area_percent_of_strongest": 3, "kinetic_energy_and_motion": "Ga 56%, Se 44%; stretches Ga–Se"}, {"frequency_cm-1": 264, "symmetry": "A", "area_percent_of_strongest": 3, "kinetic_energy_and_motion": "Ga 53%, Se 47%; stretches Ga–Se"}, {"frequency_cm-1": 272, "symmetry": "A", "area_percent_of_strongest": 1, "kinetic_energy_and_motion": "Ga 63%, Se 37%; stretches Ga–Se"}, {"frequency_cm-1": 404, "symmetry": "A", "area_percent_of_strongest": 1, "kinetic_energy_and_motion": "Si 82%, Se 17%; stretches Si–Se"}, {"frequency_cm-1": 426, "symmetry": "A", "area_percent_of_strongest": "<1", "kinetic_energy_and_motion": "Si 83%, Se 16%; stretches Si–Se"}, {"frequency_cm-1": 436, "symmetry": "A", "area_percent_of_strongest": "<1", "kinetic_energy_and_motion": "Si 83%, Se 17%; stretches Si–Se"}], "optical_modes_by_where_symmetry_allows_them": {"Raman and infrared": "27A"}, "mean_electronic_permittivity": 6.23}, "ground_state": {"method": "r²SCAN+rVV10", "program": "dft", "energy_above_hull_meV_per_atom": 0, "magnetic_order": "none"}, "notes_on_the_results": {"notes": ["In the vibration at 190 cm⁻¹, with the largest move of an atom taken as 0.1 Å, the first-order changes of length include −0.01 to +0.03 Å for Si–Se (2.27 to 2.28 Å long), +0.03 to +0.08 Å for Ga–Se (2.37 to 2.44 Å long, and changing most at 2.44) and −0.07 to +0.02 Å for Ba–Se (3.49 to 4.16 Å long, and changing most at 3.61).", "For the three strongest lines, the sites with at least 15% of the kinetic energy are: Se6 (26%), Se5 (21%) and Se3 (18%) in the A line at 190 cm⁻¹; Se2 (44%) in the A line at 146 cm⁻¹; Se1 (34%) and Se5 (24%) in the A line at 142 cm⁻¹. An element's sites are numbered in the structure's order.", "With a least direct gap of only 2.70 eV in r²SCAN+rVV10, the Raman strengths are rough, and in our test a gap of 1.2 eV gave ZnO the wrong strongest line. They grow fast as a gap narrows, so any error in the gap shows in them, and a laser of 2.33 eV that is near the real gap, or above it, gives other strengths, by resonance.", "Polar modes are given at their transverse frequencies, with only the Raman area that is scattered within about 15 cm⁻¹ of those. Their longitudinal and oblique waves scatter at other frequencies, up to 447 cm⁻¹, and are left out of the lines, the total and the shares."]}, "run_times": {"this_property": ["r²SCAN+rVV10 finite-difference Γ-point phonons with their ground state (10 atoms, 60 k-points): 4.6 min on 16 vCPUs (AMD EPYC).", "r²SCAN DFPT permittivity and Born charges with their ground state (10 atoms, 60 k-points, further k-points of its own for the field's response): 48 s on 16 vCPUs (AMD EPYC).", "r²SCAN DFPT Raman tensors and χ⁽²⁾ with their ground state (10 atoms, 4×4×4 k-mesh, further k-points of its own for the field's response): 11 min on 16 vCPUs (AMD EPYC).", "Together these used 4.3 vCPU-hours."]}}